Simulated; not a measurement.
{"material": "amorphous Sb₁₆Te₄₄Se₄₀", "family": "selector and phase-change alloys", "design": {"base": "Te", "second": "Sb", "second_percent": 16, "third": "Se", "third_percent": 40, "fourth": null, "fourth_percent": 0}, "nominal_atomic_percent": {"Sb": 16.0, "Se": 40.0, "Te": 44.0}, "method": "A learned potential (a NEP) made 4 melts of about 100 atoms at 1400 K. The DFT code then cooled them on r²SCAN+rVV10's own forces, from 1200 to 300 K at 14 K/ps under 0.3 GPa, at Γ, with large-core PAW datasets, a cutoff of 300 eV, a smearing of 0.15 eV, steps of 10 fs and a loose convergence of the electrons. It then relaxed the atoms and the volume at 0 K, with its usual datasets. The load was chosen to bring six trial glasses near their measured densities when a learned potential cooled them. So fast a quench leaves more disorder than a real glass has, and the composition may really crystallise or unmix. The DFT code calculated the cells in r²SCAN+rVV10 at Γ, without spin. A cell counts as relaxed if no force is over 0.15 eV/Å. A learned potential proposes how the ions follow a strain or a field, and directions in which it slides are pinned. That can leave one cell's modulus a fifth too high. The moduli are Voigt's averages, an upper bound. Neighbours are counted within 0.4 Å of the sum of their covalent radii but not across four-membered rings, and their means are over the atoms. The mean bond length averages each kind of bond's median. The formation energy is from the elements' crystals, in the same build and at the same cutoff but on their own k-meshes, with no correction. The electrons' responses are plain r²SCAN's. ε∞ and the Born charges are by perturbation theory, on a shifted 2×2×2 mesh. The spectrum is the DFT code's, of independent electrons on a 2×2×2 mesh, with the empty bands raised by HSE06's shift. Tauc's line is fitted where α is 100,000 to 400,000 per cm. The index is at 1550 nm, from that spectrum alone. The index leaves out the defects' absorption, below the Tauc gap or under 0.25 eV in r²SCAN. From that cut up to the foot of the range of Tauc's fit, or to 0.2 eV above the cut if that is higher, ε₂ is capped by a curve of Tauc's form, (1 − cut/E)², which is scaled to meet the spectrum there, so that ε₂ falls to zero with no step. That shape is a choice. The index's standard error holds the cut and the cap still. A nearly gapless cell's index can be a fifth from the others'. In plain r²SCAN the mean gap of the cells is 0.68 eV at Γ, but 0.52 eV on the spectrum's mesh, so a gap at Γ can overstate a cell's band gap.", "check_against_measurements": "None of these values has been checked against measurements.", "density_g_per_cm3": {"mean": 5.288, "standard_error": 0.029, "cells": 4}, "youngs_modulus_gpa": null, "refractive_index": {"mean": 3.79, "standard_error": 0.061, "cells": 4}, "static_dielectric_constant": {"mean": 29.525, "standard_error": 6.388, "cells": 2}, "tauc_gap_ev": {"mean": 0.873, "standard_error": 0.071, "cells": 4}, "mean_coordination": {"mean": 2.32, "standard_error": 0.022, "cells": 4}, "mean_bond_length_angstrom": {"mean": 2.674, "standard_error": 0.002, "cells": 4}, "formation_energy_ev_per_atom": {"mean": 0.004, "standard_error": 0.003, "cells": 4}, "reuss_lower_bound_on_youngs_modulus_gpa": null, "neighbours": {"Sb": {"Se": {"number": 2.453, "median_distance_angstrom": 2.632}, "Te": {"number": 0.688, "median_distance_angstrom": 2.866}}, "Se": {"Sb": {"number": 0.981, "median_distance_angstrom": 2.632}, "Se": {"number": 0.225, "median_distance_angstrom": 2.36}, "Te": {"number": 0.85, "median_distance_angstrom": 2.582}}, "Te": {"Sb": {"number": 0.25, "median_distance_angstrom": 2.866}, "Se": {"number": 0.773, "median_distance_angstrom": 2.582}, "Te": {"number": 1.239, "median_distance_angstrom": 2.822}}}, "spectrum": {"note": "Near and below the gap it includes the defect states that so fast a quench leaves. There one cell's transition can dominate, and so coarse a mesh can exaggerate it. Points that those lowest transitions dominate are left out.", "photon_energy_ev": [0.9, 1.4, 1.9, 2.4, 2.9, 3.4, 3.9], "epsilon_2": [1.835, 5.327, 11.212, 13.987, 15.026, 14.065, 11.927]}, "each_cells_hse06_gap_between_levels_at_gamma_ev": [1.141, 1.192, 0.572, 1.042], "hse06_shift_of_the_spectrum_ev": 0.358, "each_cells_refractive_index": [3.809, 3.608, 3.886, 3.849], "notes_on_the_results": {"why_null": "Values of youngs_modulus_gpa and reuss_lower_bound_on_youngs_modulus_gpa that aren't known to be sound are left out.", "remarks": ["Cell 3 gave no response to a field. Its gap in r²SCAN is under 0.25 eV, at Γ or on a 2×2×2 mesh, which is too narrow for a response to a field.", "Cell 4 gave no ions' response. The learned potential, which proposes the ions' moves, kept sliding into other minima.", "HSE06's highest filled and lowest empty levels at Γ may be a defect's.", "HSE06's shift is how much further apart it puts the six levels on each side of the gap, on average, than r²SCAN does.", "Tauc's line is fitted to the cells' mean r²SCAN spectrum of independent electrons, raised by HSE06's shift, where α is 100,000 to 400,000 cm⁻¹.", "The cells that have a spectrum have a mean density of 5.288 g/cm³.", "The index depends on the place and the shape of its cut. With a linear ramp from 0.2 eV below the cut to 0.2 eV above it, in place of the cap, it would be 4.042."]}, "run_times": ["melt and quench on a learned NEP in LAMMPS, and an anneal on PET-MAD-S 1.6, of which only 4 hot melts are used here, 6 runs (100 atoms): 721 to 1,204 s each on 4 vCPUs (AMD EPYC, Intel Xeon).", "r²SCAN+rVV10 dynamics in the DFT code, for one of a quench's four stages, 16 runs (100 atoms): 164 to 312 s each on one H100.", "r²SCAN+rVV10 relaxation, 4 runs (100 atoms): 186 to 720 s each on 8 vCPUs (AMD EPYC, Intel Xeon).", "r²SCAN optical spectrum and HSE06 levels in the DFT code, 4 runs (100 atoms): 125 to 385 s each on 16 vCPUs (AMD EPYC, Intel Xeon).", "r²SCAN+rVV10 elastic constants in the DFT code, with the ions' moves proposed by the learned potential PET-MAD-S 1.6, 4 runs (100 atoms): 268 to 476 s each on 16 vCPUs (AMD EPYC, Intel Xeon).", "r²SCAN response to a field in the DFT code, 3 runs (100 atoms): 23 to 24 s each on one H100.", "r²SCAN+rVV10 force constants in the DFT code, along moves proposed by the learned potential PET-MAD-S 1.6, 2 runs (100 atoms): 150 to 173 s each on 16 vCPUs (AMD EPYC).", "r²SCAN+rVV10 force constants in the DFT code, with no result: 132 s on 16 vCPUs (AMD EPYC)."]}